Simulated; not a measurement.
{"formula": "WCoP", "space_group": "P2_1/m", "property": "relaxed structure and formation energy", "method": {"name": "r²SCAN", "program": "our DFT code", "known_error": "On compounds other than oxides and halides in our tests, it missed measured formation enthalpies by 0.06 eV per atom and volumes by 1.6% on average. Its competing phases and elements may have used any of our builds. Put on one zero, their energies agreed within 0.13 meV per atom in nine of ten, but about one magnetic run in fifty ended in another state."}, "notes": ["A learned potential took the relaxation's first steps, and DFT finished it. No distortion of lower symmetry was looked for, except any that an order of spins or orbitals brings, so the crystal may be unstable against one.", "The values with spin–orbit coupling rest on a further run, with no atom moved. All the others leave it out. In our tests on six compounds, our DFT code and VASP differed by 0.01 eV per atom on average in the coupling's effect on the formation energy.", "The hull is built from a list of measured and predicted phases of these elements, in the same method. Most of those were relaxed by a learned potential and then loosely by DFT, which in a few left the potential's cell as it was.", "In our tests the cohesive energies of 22 transition metals missed by 0.4 eV per atom on average, and a compound carries its elements' errors in proportion.", "The states at the Fermi level are averaged over about 0.1 eV.", "A label such as W1 counts that element's sites, in the structure's order.", "The formation energy is relative to bcc W, ferromagnetic fcc Co (lower in r²SCAN than its usual form) and black P (measured enthalpies usually start from red P or else from white P, which lies higher).", "r²SCAN puts the magnetic metals Cr, Fe and Co too low in energy beside many of their compounds, so one that has been made can seem unstable, most of all where that element is among its competing phases. In our tests, the formation energies of CoSb, Co₂P, Zr₂Co, HfCo₂, FeGe, FeSi and Cr₃Si lay about 0.1 to 0.2 eV per atom above measured ones, but those of Pt's alloys with Cr or Fe (CrPt₃, FePt, FePt₃ and Fe₃Pt) lay about as far below.", "This is the lowest state found from 12 collinear starts."], "structure": {"cell": {"a": 5.792, "b": 3.759, "c": 9.912, "beta": 90.13}, "sites": [["W", "2e", 0.0324, 0.25, 0.2153], ["W", "2e", 0.5364, 0.25, 0.1158], ["W", "2e", 0.6465, 0.25, 0.4156], ["Co", "2e", 0.0164, 0.25, 0.5867], ["Co", "2e", 0.1391, 0.25, 0.9558], ["Co", "2e", 0.637, 0.25, 0.7104], ["P", "2e", 0.2412, 0.25, 0.415], ["P", "2e", 0.2712, 0.25, 0.7485], ["P", "2e", 0.7648, 0.25, 0.9183]], "relaxed_in": "r²SCAN", "before_relaxation": {"source": "a calculated one from the Alexandria database", "space_group": "P2_1/m", "cell": {"a": 5.841, "b": 3.786, "c": 9.996, "beta": 90.22}, "sites": [["W", "2e", 0.0318, 0.25, 0.2152], ["W", "2e", 0.5362, 0.25, 0.1161], ["W", "2e", 0.6468, 0.25, 0.4156], ["Co", "2e", 0.0163, 0.25, 0.5868], ["Co", "2e", 0.1403, 0.25, 0.9557], ["Co", "2e", 0.6369, 0.25, 0.7101], ["P", "2e", 0.2413, 0.25, 0.4152], ["P", "2e", 0.2711, 0.25, 0.7486], ["P", "2e", 0.7651, 0.25, 0.9183]]}}, "values": {"formation_energy_eV_per_atom": -0.352, "energy_above_hull_meV_per_atom": 22, "cohesive_energy_eV_per_atom": 5.71, "band_gap_eV": 0.0, "states_at_fermi_level_per_eV_per_atom": 0.39, "unenhanced_sommerfeld_coefficient_mJ_per_K2_per_mol_of_atoms": 0.92, "density_g_per_cm3": 12.64, "volume_Å3_per_atom": 11.99, "magnetic_order": "none", "formation_energy_with_spin_orbit_eV_per_atom": -0.335, "band_gap_with_spin_orbit_eV": 0.0, "states_at_fermi_level_with_spin_orbit_per_eV_per_atom": 0.4, "dimensions_of_bonding": 3, "is_polar": false, "nearest_neighbours_Å": {"Co–P": 2.15, "W–P": 2.32}, "neighbours": {"W1": "5 P (1 at 2.32, 2 at 2.58 and 2 at 2.60 Å), 7 Co at 2.65 to 2.78 Å and 3 W (1 at 2.99, 1 at 3.03 and 1 at 3.08 Å) [1 more P at 3.32 Å]", "W2": "5 P (1 at 2.37, 2 at 2.56 and 2 at 2.59 Å), 5 Co (2 at 2.74, 2 at 2.75 and 1 at 2.79 Å) and 5 W at 3.00 to 3.08 Å [1 more P at 3.43 Å]", "W3": "5 P (1 at 2.35, 2 at 2.53 and 2 at 2.60 Å), 6 Co at 2.71 to 2.92 Å and 4 W (1 at 2.99 and 3 at 3.04 Å) [1 more P at 3.44 Å]", "Co1": "4 P (1 at 2.15, 1 at 2.18 and 2 at 2.40 Å), 3 Co (1 at 2.52 and 2 at 2.55 Å) and 5 W (2 at 2.71 and 3 at 2.73 Å) [CoP₄ tetrahedron, uneven bonds, angles 100 to 115°]", "Co2": "4 P (1 at 2.19, 1 at 2.20 and 2 at 2.32 Å), 2 Co at 2.63 Å and 6 W at 2.65 to 2.79 Å [CoP₄ tetrahedron, angles 101 to 115°]", "Co3": "4 P (1 at 2.15, 1 at 2.19 and 2 at 2.36 Å), 1 Co at 2.52 Å and 7 W at 2.74 to 2.92 Å [CoP₄ tetrahedron, angles 100 to 113°]", "P1": "5 Co (1 at 2.15, 2 at 2.36 and 2 at 2.40 Å) and 4 W (1 at 2.32, 1 at 2.35 and 2 at 2.60 Å)", "P2": "3 Co (1 at 2.15, 1 at 2.18 and 1 at 2.19 Å) and 6 W (2 at 2.53, 2 at 2.56 and 2 at 2.60 Å) [PCo₃W₆ tricapped trigonal prism]", "P3": "4 Co (1 at 2.19, 1 at 2.20 and 2 at 2.32 Å) and 5 W (1 at 2.37, 2 at 2.58 and 2 at 2.59 Å)"}, "lowest_mixture_of_other_formulas": [{"formula": "WCoP2", "space_group": "P6_3/mmc", "share_of_atoms": 0.444, "formation_energy_eV_per_atom": -0.499, "structure_is_from": "OQMD"}, {"formula": "Co2P", "space_group": "Fm-3m", "share_of_atoms": 0.333, "formation_energy_eV_per_atom": -0.455, "structure_is_by_analogy": true}, {"formula": "W", "share_of_atoms": 0.222}], "energy_above_that_mixture_meV_per_atom": 22}, "notes_on_the_results": {"notes": ["Through its 5 P, W1 shares edges with 5 W and 7 Co, and corners with 11 W (W–P–W 121 to 140°) and 5 Co. Through its 5 P, W2 shares edges with 7 W and 5 Co, and corners with 8 W (W–P–W 133 to 143°) and 8 Co. Through its 5 P, W3 shares edges with 6 W and 6 Co, and corners with 7 W (W–P–W 121 to 143°) and 9 Co. Through its 4 P, Co1 shares edges with 5 W and 3 Co, and corners with 8 W and 8 Co (Co–P–Co 103 to 144°). Through its 4 P, Co2 shares edges with 6 W and 2 Co, and corners with 9 W and 7 Co (Co–P–Co 108 to 126°). Through its 4 P, Co3 shares edges with 7 W and 1 Co, and corners with 5 W and 11 Co (Co–P–Co 105 to 144°).", "Another structure of this formula, one from the Materials Project in space group Pnma, lies 14 meV per atom below the crystal. That structure has a formation energy of −0.366 eV per atom and 11.9 Å³ per atom, and is listed with 12 atoms in its primitive cell. On its own mesh of k-points, that structure's gap is zero in r²SCAN. The Materials Project or the COD lists a sample in that space group.", "The Co₂P in the mixture lies 50 meV per atom below a measured form, which is in space group Pnma (COD 9009202)."]}, "run_times": {"relaxation_and_ground_state": ["The learned potential PET-OMat, first guess at the structure, which DFT may not use (18 atoms): 11 s on 4 vCPUs (AMD EPYC).", "Our DFT code, r²SCAN single point, 3 runs (18 atoms): from 24 s (144 k-points, light settings) to 47 s (40 k-points, spin-polarised) on 4 vCPUs (Intel Xeon), summing to 96 s.", "Our DFT code, r²SCAN single point, 23 runs: from 11 s (18 atoms, 168 k-points, light settings) to 2.2 min (18 atoms, 440 k-points, spin-polarised) on 16 vCPUs (Intel Xeon), summing to 19 min.", "Our DFT code, r²SCAN relaxation (18 atoms, 180 k-points, 6 steps): 35 s on 16 vCPUs (Intel Xeon).", "Our DFT code, r²SCAN single point with band energies (18 atoms, 210 k-points, bands at 291 k-points): 45 s on 16 vCPUs (Intel Xeon).", "Our DFT code, r²SCAN single point with density of states (18 atoms, 108 k-points, 864-point k-mesh for the density of states): 17 s on 16 vCPUs (Intel Xeon).", "Our DFT code, r²SCAN+SOC single point with density of states (18 atoms, 108 k-points, 864-point k-mesh for the density of states): 1.8 min on 16 vCPUs (Intel Xeon).", "Together these used 6.0 vCPU-hours."]}}